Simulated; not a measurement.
{"formula": "Mg2GeS4", "space_group": "Pnma", "property": "electric field gradients and quadrupole couplings", "method": {"name": "r²SCAN", "program": "dft", "known_error": "In our tests on 74 crystals, 83 quadrupole couplings of various elements lay typically 10% from the measured ones, and within 25% four times in five, though small ones can be far off."}, "notes": ["The gradients are for atoms at rest. Vzz is the tensor's principal value of largest size. A coupling is the size of eQVzz/h, for the isotope's tabulated quadrupole moment Q (Stone, IAEA, INDC(NDS)-0833, 2021). A site's number counts its element's sites in the structure's order.", "The remaining notes are on the crystal's structure and ground state.", "The gap in r²SCAN is typically 20 to 30% too narrow, by our tests."], "caution": "Some of these results are doubtful; see the notes after them.", "structure": {"cell": {"a": 12.83, "b": 7.463, "c": 6.024}, "sites": [["Mg", "4a", 0, 0, 0], ["Mg", "4c", 0.2307, 0.25, 0.4957], ["Ge", "4c", 0.4107, 0.25, 0.913], ["S", "4c", 0.0685, 0.25, 0.744], ["S", "4c", 0.4075, 0.25, 0.2763], ["S", "8d", 0.167, 0.5179, 0.2492]], "relaxed_in": "r²SCAN", "starting_structure": "a calculated one from the Materials Project"}, "values": {"sites": {"Mg1": {"Vzz_1e21_V_per_m2": -0.31, "asymmetry": 0.85, "Vzz_axis": "at 13° to its shortest bond (to S)", "isotope": "25Mg", "quadrupole_coupling_size_MHz": 1.5, "highest_NQR_line_MHz": 0.408}, "Mg2": {"Vzz_1e21_V_per_m2": 0.29, "asymmetry": 0.35, "Vzz_axis": "at 82° to its shortest bond (to S)", "isotope": "25Mg", "quadrupole_coupling_size_MHz": 1.38, "highest_NQR_line_MHz": 0.404}, "Ge": {"Vzz_1e21_V_per_m2": -2.01, "asymmetry": 0.44, "isotope": "73Ge", "quadrupole_coupling_size_MHz": 9.51, "highest_NQR_line_MHz": 1.56}, "S1": {"Vzz_1e21_V_per_m2": 13.8, "asymmetry": 0.31, "isotope": "33S", "quadrupole_coupling_size_MHz": 23.2, "highest_NQR_line_MHz": 11.8}, "S2": {"Vzz_1e21_V_per_m2": 16.1, "asymmetry": 0.14, "isotope": "33S", "quadrupole_coupling_size_MHz": 27.0, "highest_NQR_line_MHz": 13.5}, "S3": {"Vzz_1e21_V_per_m2": 13.9, "asymmetry": 0.17, "isotope": "33S", "quadrupole_coupling_size_MHz": 23.3, "highest_NQR_line_MHz": 11.7}}}, "ground_state": {"method": "r²SCAN", "program": "dft", "energy_above_hull_meV_per_atom": 0, "magnetic_order": "none"}, "notes_on_the_results": {"notes": ["Where the asymmetry is near 1, Vzz's sign and axis say little."]}, "run_times": {"this_property": ["r²SCAN single point with electric field gradients (28 atoms, 90 k-points): 13 s on 16 vCPUs (AMD EPYC)."]}}